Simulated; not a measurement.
{"formula": "Al0.875Mo0.125P", "space_group": "F-43m", "property": "random alloy", "of": {"alloy": "Al1-xMoxP", "x": 0.125}, "method": {"name": "r²SCAN on a special quasirandom cell of 64 atoms, at 0 K and without the entropy of mixing; the gap is HSE06's without spin–orbit coupling, from that cell's highest filled level to its lowest empty one", "program": "The DFT code, and icet 4.0 for the arrangement", "known_error": "In our one test on a magnet of a 4d or 5d metal HSE06's gap was about 2 eV wider than the measured one, and in 44 magnetic insulators of 3d metals it missed by 0.7 eV on average."}, "notes": ["The gap is that of one small arrangement, whose outermost levels may lie on a few atoms, so it can differ in a larger cell.", "The cell's spins were started in the antiferromagnetic order that was found for MoP. No other start was tried, so a lower state may exist, and a real alloy's spins may be disordered. The mixing energy is taken from each end member's own lowest state, which for AlP has no moments.", "Without a U, r²SCAN's gap in a compound with moments on an open d shell can be several times too narrow, or missing.", "HSE06 can hold up the moments of an open d shell, and open a false gap in a compound that is really a metal, or make a real gap far too wide.", "r²SCAN can choose the wrong magnetic order for an end member, or give one to a crystal that really has none.", "The cell holds only 4 Mo atoms, so it is a rough stand-in for a random alloy.", "The distances are means over each shared site's 4 nearest atoms.", "Our list of phases has no other structure of this formula, so none was compared."], "caution": "Some of these results are doubtful; see the notes after them.", "values": {"band_gap_eV": 0.6, "mixing_energy_meV_per_atom": 68.5, "interaction_parameter_eV_per_shared_site": 1.253, "formation_energy_eV_per_atom": -0.567, "net_spin_moment_μB_per_atom": null, "mean_sizes_of_spin_moments_in_atomic_spheres_μB": {"Mo": 0.7}, "density_g_per_cm3": 2.69, "volume_Å3_per_atom": 20.58, "volume_above_vegards_law_percent": 0.4, "mean_nearest_neighbour_distances_Å": {"Al–P": 2.37, "Mo–P": 2.43}}, "structure": {"cell": {"a": 5.481}, "sites": [[{"Al": 0.875, "Mo": 0.125}, "4a", 0, 0, 0], ["P", "4c", 0.25, 0.25, 0.25]], "relaxed_in": "r²SCAN", "starting_structure": "one between the relaxed AlP and MoP, both begun in the structure of AlP, which is a measured one from the Crystallography Open Database"}, "ground_state": {"method": "r²SCAN", "program": "dft", "energy_above_hull_meV_per_atom": 174}, "notes_on_the_results": {"notes": ["By a learned potential, MoP would distort in this structure and gain 427 meV per atom. Its energy and volume leave that out, while the alloy's cell was free to distort, so the mixing energy may be too low, and the departure from Vegard's law may be the distortion's.", "Among measured and predicted phases the hull is of AlP (F-43m) and MoP (P-6m2), and lies 105 meV per atom below the end members in this structure, from which the mixing energy is taken.", "Of its spins, 1 of the 3 on Mo ended reversed.", "The cell's net moment of 0.03 μB per atom doesn't count as a value, since it depends on how this one arrangement shares the atoms between the two directions of spin.", "Two Mo atoms in the cell lie only 2.48 Å apart, against 3.68 for the nearest two of Al, so its values may be those of bonded pairs.", "The structure is the supercell's average, in AlP's symmetry, and the atoms lie up to 0.73 Å from its sites. A learned potential took the relaxation's first steps, and DFT finished it.", "The formation energy is relative to fcc Al, bcc Mo and black P (measured enthalpies start from red P or else from white P, which lies higher)."]}, "run_times": {"this_property": ["The learned potential PET-MAD, first guess at the structure, which DFT may not use, 2 runs (2 atoms): 11 to 13 s each on 4 vCPUs.", "r²SCAN single point, 17 runs: from 2 s (2 atoms, 1,024 k-points) to 58 s (8 atoms, 432 k-points, spin-polarised, light settings) on 4 vCPUs, summing to 5.8 min.", "r²SCAN single point, 3 runs (spin-polarised): from 31 s (4 atoms, 2,916 k-points) to 29 min (64 atoms, 75 k-points) on 16 vCPUs, summing to 30 min.", "r²SCAN relaxation, 11 runs: from 4 s (2 atoms, 6×6×6 k-mesh, 4 steps) to 3.7 min (4 atoms, 500 k-points, spin-polarised, 23 steps) on 4 vCPUs, summing to 11 min.", "r²SCAN relaxation, 13 runs: from 5 s (2 atoms, 13×13×13 k-mesh, 4 steps) to 22 min (64 atoms, 36 k-points, spin-polarised, 3 steps) on 16 vCPUs, summing to 47 min.", "r²SCAN single point with band energies, 4 runs (2 atoms, 6×6×6 k-mesh): from 1 s (bands at 27 k-points) to 3 s (bands at 11 k-points) on 4 vCPUs (Intel Xeon), summing to 8 s.", "r²SCAN single point with band energies, 3 runs (spin-polarised): from 32 s (8 atoms, 588 k-points, bands at 149 k-points) to 53 min (64 atoms, 75 k-points, bands at 78 k-points) on 16 vCPUs (Intel Xeon), summing to 77 min.", "The learned potential PET-OMat, relaxations of the shaken end members, with the choice of their supercell (64 atoms): 79 s on 4 vCPUs (Intel Xeon).", "icet and the learned potential PET-OMat, search for a special quasirandom structure, and its relaxation to start DFT from (64 atoms): 73 s on 4 vCPUs (Intel Xeon).", "r²SCAN relaxation, unconverged (64 atoms, 36 k-points, spin-polarised, 6 steps): 44 min on 16 vCPUs (Intel Xeon).", "HSE06 single point with band energies, 2 runs (64 atoms, 4 k-points, spin-polarised): 24 min (bands at 2 k-points) and 39 min (bands at 7 k-points) on 32 vCPUs (Intel Xeon).", "HSE06 single point (64 atoms, 4 k-points, spin-polarised): 18 min on 32 vCPUs (Intel Xeon).", "Together these used 97 vCPU-hours.", "Its runs, timed or not, include those on its pure end members."]}}